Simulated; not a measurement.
{"formula": "Sr2ScTaS6", "space_group": "P2_1/c", "property": "orbital make-up of the electronic states", "method": {"name": "r²SCAN, with Löwdin's projections of the states", "program": "our DFT code", "known_error": "In our tests on 61 crystals, our DFT code and VASP agreed within 0.05 eV on a centre and 1 point on a share nine times in ten, but another choice of orbitals often changes a share by 10 to 60% of itself, and typically moves a centre by 0.1 eV, or by 0.3 for an early metal's d and 0.7 for a metal's p."}, "notes": ["Our DFT code projects the states on free atoms' orbitals, made orthogonal by Löwdin's method, and our own script averages over energy, so counts and shares are approximate.", "A shell's centre is the mean energy of the middle 80% of its filled states, over all its element's atoms, and its marks are the means around their 10% and 90% points. Its count includes its share of the bonds, so a formally empty shell has one too.", "Energies are from the valence-band top, and states are counted down to −17 eV. A shell may have gaps between its marks, so its centre is a mean and needn't be a level. Weight in a distant band can pull a mark far out, and the centre too.", "The shares of the highest filled and the lowest empty state are means over any states that are degenerate with them. Those within 0.3 eV can differ, since a flatter band nearby can outweigh that state.", "The rest of the states lies in shells that aren't named, such as most elements' outer s, or in no orbital, as between the atoms. Most metals' empty p shells aren't projected on, so their neighbours' counts and shares take in part of that weight.", "The empty d shell of Sr is projected on for the shares, and not for the counts.", "The d shells of Sr and Sc are wide enough to take in part of the neighbours' states, so their weight in the filled states can be too high.", "These states are calculated without spin–orbit coupling, which would split Ta 5d.", "The remaining notes are on the crystal's structure and ground state.", "The gap in r²SCAN is typically 20 to 30% too narrow, by our tests.", "With spin–orbit coupling a gap in r²SCAN is usually too narrow, so it needn't be nearer the real one than the gap without."], "values": {"filled_shells": {"Sc 3d": {"electrons_per_atom": 1.7, "centre_eV": null, "lower_mark_eV": null, "upper_mark_eV": -0.8}, "Ta 5d": {"electrons_per_atom": 3.5, "centre_eV": null, "lower_mark_eV": null, "upper_mark_eV": -1.8}, "S 3p": {"electrons_per_atom": 4.9, "centre_eV": -2.03, "lower_mark_eV": -3.9, "upper_mark_eV": -0.5}}, "shares_within_0.3_eV_of_the_valence_band_top_percent": {"S 3p": 92, "Sr 4d": 3, "Sc 3d": 1, "Ta 5d": 1, "the rest": 2}, "shares_within_0.3_eV_of_the_conduction_band_bottom_percent": {"Ta 5d": 57, "Sc 3d": 23, "S 3p": 12, "Sr 4d": 3, "the rest": 5}, "shares_of_the_highest_filled_state_percent": {"S 3p": 98, "Sr 4d": 1, "the rest": 2}, "shares_of_the_lowest_empty_state_percent": {"Ta 5d": 62, "Sc 3d": 26, "S 3p": 4, "Sr 4d": 3, "the rest": 5}}, "structure": {"cell": {"a": 6.684, "b": 7.028, "c": 11.73, "beta": 124.59}, "sites": [["Sr", "4e", 0.2734, 0.0776, 0.75], ["Sc", "2a", 0, 0, 0], ["Ta", "2d", 0.5, 0, 0.5], ["S", "4e", 0.1662, 0.0139, 0.2561], ["S", "4e", 0.2465, 0.6918, 0.0456], ["S", "4e", 0.3574, 0.2049, 0.0457]], "relaxed_in": "r²SCAN", "starting_structure": "a calculated one from the Alexandria database"}, "ground_state": {"method": "r²SCAN", "program": "our DFT code", "energy_above_hull_meV_per_atom": 33, "magnetic_order": "none"}, "notes_on_the_results": {"notes": ["Part of Sc 3d lies far down, among the s bands, which pull its lower mark down to −9.1 eV, and can pull its centre too, which comes out at −2.70 eV, so neither is given as a value.", "Part of Ta 5d lies far down, among the s bands, which pull its lower mark down to −10.0 eV, and can pull its centre too, which comes out at −3.73 eV, so neither is given as a value."]}, "run_times": {"this_property": ["Our DFT code, r²SCAN single point with density of states, 2 runs (20 atoms, 48 k-points, 432-point k-mesh for the density of states): 53 to 58 s each on 16 vCPUs (AMD EPYC).", "Of these, the runs added for the analysis of the shells (methods run: r²SCAN) used 14 vCPU-minutes.", "Of these, the runs added for the analysis of the band edges (methods run: r²SCAN) used 15 vCPU-minutes.", "A calculation may also rest on runs that weren't added for it."]}}